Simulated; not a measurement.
{"formula": "AgZn3InS5", "space_group": "P1", "property": "effective masses", "method": {"name": "r²SCAN without spin–orbit coupling or phonons, as the bare bands' conductivity masses, averaged over each edge's carriers at 300 K", "program": "The DFT code and BoltzTraP2 26.3.1", "known_error": "In our tests against HSE06 with spin–orbit coupling, r²SCAN's mean masses were 8% off for the electrons of 12 semiconductors and 13% off for the holes of nine, which were mostly too light."}, "notes": ["A carrier's mass is the harmonic mean over directions.", "The distance to the next band is the least at one k-point, among the states within 0.1 eV of the edge.", "The remaining notes are on the crystal's structure and ground state.", "r²SCAN puts Cu's and Ag's filled d levels too high, so such a compound's gap is typically 0.6 to 1.1 eV too narrow, and can close."], "structure": {"cell": {"a": 6.433, "b": 6.788, "c": 10.397, "alpha": 70.84, "beta": 89.95, "gamma": 89.91}, "sites": [["Ag", "1a", 0, 0, 0], ["Ag", "1a", 0.498, 0.5224, 0.6046], ["Zn", "1a", 0.0013, 0.1942, 0.5921], ["Zn", "1a", 0.4951, 0.9396, 0.7926], ["Zn", "1a", 0.4966, 0.3366, 0.0077], ["Zn", "1a", 0.496, 0.1272, 0.4069], ["Zn", "1a", 0.9893, 0.3921, 0.2111], ["Zn", "1a", 0.9945, 0.8012, 0.4052], ["In", "1a", 0.4966, 0.7371, 0.1987], ["In", "1a", 0.9962, 0.603, 0.803], ["S", "1a", 0.3585, 0.8151, 0.3969], ["S", "1a", 0.3602, 0.1768, 0.5982], ["S", "1a", 0.3605, 0.3867, 0.2072], ["S", "1a", 0.3802, 0.6019, 0.8181], ["S", "1a", 0.3932, 0.0177, 0.9891], ["S", "1a", 0.8579, 0.9498, 0.785], ["S", "1a", 0.8591, 0.3456, 0.0143], ["S", "1a", 0.8622, 0.1266, 0.4004], ["S", "1a", 0.8807, 0.7168, 0.2165], ["S", "1a", 0.8926, 0.5239, 0.596]], "relaxed_in": "r²SCAN", "starting_structure": "a calculated one from the Materials Project"}, "values": {"electron_mass_mₑ": 0.2, "electron_masses_by_direction_mₑ": {"at 6° from a": 0.18, "across that direction": 0.21}, "electron_density_of_states_mass_mₑ": 0.19, "effective_density_of_conduction_states_at_300_K_per_cm3": 2.1e+18, "conduction_bottom_at": "Γ", "distance_to_the_next_conduction_band_eV": 0.93, "hole_mass_mₑ": 1.3, "hole_masses_by_direction_mₑ": {"at 12° from b": 0.66, "at 12° from the normal to the bc plane": 1.9, "at 6° from the normal to the ab plane": 3.2}, "hole_density_of_states_mass_mₑ": 1.5, "effective_density_of_valence_states_at_300_K_per_cm3": 4.8e+19, "valence_top_at": "Γ", "distance_to_the_next_valence_band_eV": 0.01}, "ground_state": {"method": "r²SCAN", "program": "dft", "energy_above_hull_meV_per_atom": 15, "magnetic_order": "none"}, "run_times": {"this_property": ["r²SCAN single point with band energies, 6 runs (20 atoms, 24 k-points): from 19 s (bands at 83 k-points) to 49 s (bands at 260 k-points) on 16 vCPUs (AMD EPYC), summing to 3.8 min.", "BoltzTraP2, band interpolation and Boltzmann transport (20 atoms, 5 bands, 659 irreducible k-points): 24 s on 4 vCPUs (AMD EPYC).", "Together these used 62 vCPU-minutes."]}}